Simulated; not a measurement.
{"formula": "GaGe3Cl7", "space_group": "C2/m", "property": "relaxed structure and formation energy", "method": {"name": "r²SCAN+rVV10", "program": "dft"}, "notes": ["The hull is built from a list of measured and predicted phases of these elements, in the same method. Most of those were relaxed by a learned potential and then loosely by DFT, which in a few left the potential's cell as it was.", "A label such as Ge1 counts that element's sites, in the structure's order.", "The formation energy is relative to α-Ga, diamond Ge and Cl₂ molecules.", "Our list of phases has no other structure of this formula, so none was compared.", "The gap of a halide in r²SCAN+rVV10 is typically 25 to 35% too narrow, by our tests."], "structure": {"cell": {"a": 8.596, "b": 9.803, "c": 6.487, "beta": 106.43}, "sites": [["Ga", "2a", 0, 0, 0], ["Ge", "2b", 0, 0.5, 0], ["Ge", "4h", 0, 0.2743, 0.5], ["Cl", "2c", 0, 0, 0.5], ["Cl", "4i", 0.3422, 0, 0.2932], ["Cl", "8j", 0.1737, 0.2978, 0.2215]], "relaxed_in": "r²SCAN+rVV10", "before_relaxation": {"source": "a guess, made by putting other elements into a known structure and scaling its cell", "space_group": "C2/m", "cell": {"a": 9.018, "b": 10.117, "c": 7.09, "beta": 112.8}, "sites": [["Ga", "2a", 0, 0, 0], ["Ge", "2b", 0, 0.5, 0], ["Ge", "4h", 0, 0.2687, 0.5], ["Cl", "2c", 0, 0, 0.5], ["Cl", "4i", 0.3513, 0, 0.2681], ["Cl", "8j", 0.1647, 0.2872, 0.2352]]}}, "values": {"formation_energy_eV_per_atom": -0.807, "energy_above_hull_meV_per_atom": 217, "cohesive_energy_eV_per_atom": 3.02, "band_gap_eV": 2.39, "gap_is_direct": false, "least_direct_gap_eV": 2.6, "density_g_per_cm3": 3.39, "volume_Å3_per_atom": 23.83, "magnetic_order": "none", "dimensions_of_bonding": 3, "is_polar": false, "nearest_neighbours_Å": {"Ge–Cl": 2.63, "Ga–Cl": 3.02}, "neighbours": {"Ga": "8 Cl (2 at 3.02, 2 at 3.24 and 4 at 3.41 Å) [4 more Cl at 4.02 Å]", "Ge1": "6 Cl (2 at 2.63 and 4 at 2.65 Å) [GeCl₆ octahedron, angles 83 to 97°]", "Ge2": "7 Cl at 2.66 to 2.96 Å [distorted GeCl₇ pentagonal bipyramid]", "Cl1": "2 Ge at 2.69 Å (180° apart) and 2 Ga at 3.24 Å", "Cl2": "3 Ge (1 at 2.63 and 2 at 2.74 Å) and 1 Ga at 3.02 Å", "Cl3": "3 Ge (1 at 2.65, 1 at 2.66 and 1 at 2.96 Å) and 1 Ga at 3.41 Å"}, "shortest_distances_of_other_pairs_Å": {"Ge–Ge": 3.93}, "lowest_mixture_of_other_formulas": [{"formula": "Ga2GeCl8", "space_group": "C2/c", "share_of_atoms": 0.5, "formation_energy_eV_per_atom": -1.261, "structure_is_by_analogy": true}, {"formula": "GeCl4", "space_group": "P2_1/c", "share_of_atoms": 0.341, "formation_energy_eV_per_atom": -1.155, "structure_is_from": "the Materials Project"}, {"formula": "Ge", "share_of_atoms": 0.159}], "energy_above_that_mixture_meV_per_atom": 217}, "notes_on_the_results": {"notes": ["DFT reaches this structure both by itself and after a learned potential has taken the relaxation's first steps. No distortion of lower symmetry was looked for, except any that an order of spins or orbitals brings, so the crystal may be unstable against one.", "Through its 8 Cl, Ga shares edges with 10 Ge, and corners with 2 Ga and 2 Ge. Through its 6 Cl, Ge1 shares edges with 2 Ga and 4 Ge, and corners with 2 Ga and 4 Ge (Ge–Cl–Ge 143°). Through its 7 Cl, Ge2 shares edges with 4 Ga and 5 Ge, and corners with 3 Ge.", "No moments survive from a start with parallel spins.", "The band gap is indirect, from a point near k = (0, 0.8, 0) to a point near k = (0, 0.39, 0.5). The least direct gap lies at the zone-boundary point k = (0.5, 0.5, 0). Here k is in the reciprocal axes of the conventional cell."], "on_the_method": {"known_error": "On compounds with a large volume per atom in our tests, it missed measured formation enthalpies by 0.06 eV per atom and volumes by 1.7% on average. Its competing phases and elements may have used any of our builds. Put on one zero, their energies agreed within 0.13 meV per atom in nine of ten, but about one magnetic run in fifty ended in another state."}}, "run_times": {"relaxation_and_ground_state": ["The learned potential PET-MAD, first guess at the structure, which DFT may not use (11 atoms): 16 s on 4 vCPUs (Intel Xeon).", "r²SCAN+rVV10 single point, 2 runs (11 atoms, spin-polarised): 14 s (40 k-points) and 14 s (36 k-points) on 4 vCPUs (Intel Xeon).", "r²SCAN+rVV10 relaxation, 3 runs (11 atoms): from 7 s (3×3×3 k-mesh, 6 steps) to 10 s (40 k-points, 8 steps) on 16 vCPUs (Intel Xeon), summing to 25 s.", "r²SCAN+rVV10 relaxation (11 atoms, 3×3×3 k-mesh, 2 steps): 12 s on 4 vCPUs (Intel Xeon).", "r²SCAN+rVV10 single point with band energies (11 atoms, 40 k-points, bands at 91 k-points): 8 s on 16 vCPUs (Intel Xeon).", "r²SCAN+rVV10 single point with band energies (11 atoms, 40 k-points, bands at 38 k-points): 13 s on 4 vCPUs (Intel Xeon).", "Together these used 13 vCPU-minutes."]}}